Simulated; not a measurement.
{"formula": "BaTi8O16", "space_group": "I-4", "property": "a calculation that gave no result", "of": {"calculation": "the spins' linear response", "settings": {"transition": "Néel", "functional": "r2SCAN"}}, "method": {"name": "the spins' linear response, for the crystal as relaxed in r²SCAN+U (U = 1.4 eV on Ti)", "program": "dft"}, "notes": ["The remaining notes are on the crystal's structure and ground state.", "r²SCAN+U can choose the wrong magnetic order, or give one to a crystal that really has none.", "A U can give moments to a compound with one d electron that really has none, as it does the metal SrVO₃, and VO₂, whose ions really pair.", "With a U, an order of the d orbitals can distort a crystal far more than it really does."], "structure": {"cell": {"a": 14.339, "c": 5.965}, "sites": [["Ba", "2a", 0, 0, 0], ["Ba", "2c", 0, 0.5, 0.25], ["Ti", "8g", 0.0876, 0.2332, 0.5001], ["Ti", "8g", 0.0906, 0.7361, 0.7551], ["Ti", "8g", 0.0943, 0.2457, 0.0023], ["Ti", "8g", 0.095, 0.7448, 0.2469], ["O", "8g", 0.0207, 0.6773, 0.9963], ["O", "8g", 0.0229, 0.1778, 0.2453], ["O", "8g", 0.0231, 0.6806, 0.5049], ["O", "8g", 0.0249, 0.1781, 0.7543], ["O", "8g", 0.143, 0.313, 0.2532], ["O", "8g", 0.1453, 0.8182, 0.9866], ["O", "8g", 0.1483, 0.3084, 0.7457], ["O", "8g", 0.1492, 0.812, 0.5129]], "relaxed_in": "r²SCAN+U (U = 1.4 eV on Ti)", "starting_structure": "a calculated one from the Alexandria database"}, "ground_state": {"method": "r²SCAN+U", "program": "dft", "energy_above_hull_meV_per_atom": 4, "magnetic_order": "antiferromagnetic", "kind_of_order_is_decided_in_this_method": false}, "notes_on_the_results": {"notes": ["The calculation in r²SCAN gave no ordering temperature. The response leaves out the U with which the crystal was relaxed. Its cell's response is too large for what a run is given here, even on a coarser k-mesh, so there are no values.", "The remaining notes are on the crystal's structure and ground state.", "The crystal's relaxation began in space group I4_1/a with 50 atoms in the primitive cell, and didn't keep that symmetry.", "Against the structure on which the magnetic orders were first compared, the lowest one's relaxation shifts atoms by up to 0.07 Å."]}, "run_times": {"this_calculation": ["r²SCAN single point (100 atoms, 18 k-points, spin-polarised, light settings): 6.4 min on 16 vCPUs (AMD EPYC).", "r²SCAN single point with exchange couplings, out of memory, 3 runs (100 atoms, spin-polarised): from 31 s (8 k-points) to 52 s (18 k-points) on 16 vCPUs (AMD EPYC), summing to 2.0 min.", "Together these used 2.3 vCPU-hours."]}}